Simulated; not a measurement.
{"formula": "Ta3Zn3C", "space_group": "Fd-3m", "property": "plasma frequency and Fermi velocity", "method": {"name": "r²SCAN", "program": "The DFT code and BoltzTraP2 26.3.1", "known_error": "In our tests on 28 metals, its plasma frequencies missed the measured ones by 13% in the median and were mostly too high, most of all in the magnets Fe and FeSn, at 1.7 and 2.6 times the measured."}, "notes": ["BoltzTraP2 interpolated the bands from 2456 irreducible k-points. The sums over the Fermi surface are at 300 K, without spin–orbit coupling. The plasma frequency is Drude's, unscreened. All electrons are taken to have one mean free path λ, which isn't calculated. Correlations that make electrons heavier are left out."], "structure": {"origin_choice": 2, "cell": {"a": 11.661}, "sites": [["Ta", "48f", 0.4446, 0.125, 0.125], ["Zn", "16c", 0, 0, 0], ["Zn", "32e", 0.2069, 0.2069, 0.2069], ["C", "16d", 0.5, 0.5, 0.5]], "relaxed_in": "r²SCAN", "starting_structure": "a calculated one from the Alexandria database"}, "values": {"plasma_frequency_eV": 1.71, "rms_fermi_velocity_1e5_m_per_s": 2.27, "resistivity_times_mean_free_path_1e-16_ohm_m2": 41.9}, "ground_state": {"method": "r²SCAN", "program": "dft", "energy_above_hull_meV_per_atom": 0, "magnetic_order": "none"}, "notes_on_the_results": {"notes": ["On their own k-mesh, these sums have 0.31 states per eV and atom at the Fermi level."]}, "run_times": {"this_property": ["r²SCAN single point with band energies, 15 runs (28 atoms, 5×5×5 k-mesh): from 7 s (bands at 29 k-points) to 2.7 min (bands at 819 k-points) on 16 vCPUs, summing to 16 min.", "BoltzTraP2, band interpolation and Boltzmann transport, 7 runs (28 atoms, 7 bands): from 3 s (16 irreducible k-points) to 95 s (2,456 irreducible k-points) on 4 vCPUs (AMD EPYC), summing to 2.2 min.", "Together these used 4.4 vCPU-hours."]}}